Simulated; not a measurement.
{"formula": "Ru3Al2B2", "space_group": "Cmmm", "property": "phonon spectrum", "method": {"name": "harmonic phonons by finite displacements in r²SCAN", "program": "The DFT code for the forces and phonopy 4.13 for the interpolation, with our own scripts for the force constants and sums", "known_error": "In our tests on crystals that r²SCAN makes metals without moments, the entropy at 298 K was typically 2% from the measured one and at worst 13% too low (13 crystals), the highest optical frequency at Γ, without any longitudinal shift, typically 4% and at worst 14% (14), and the zone's boundary wasn't tested."}, "notes": ["The force constants are from frozen waves at 21 distinct wavevectors, on a superlattice that is at least 11 Å across.", "The electrons are smeared by 0.15 eV, which weakens any anomaly that comes from the Fermi surface.", "The sums over the modes are given whether or not the crystal survives to each temperature, and leave out anharmonicity, thermal expansion and the electrons' part.", "The k-points can move a metal's low modes far: in our tests a denser mesh raised one by half in one metal, and made a large imaginary one real in another.", "An instability that the Fermi surface causes between the calculated wavevectors could be missed, as could a weak one to a uniform strain.", "The Debye temperature is that of a Debye spectrum with the same mean frequency, and can lie far from the usual one, which rests on the sound waves.", "The dispersion's lines are in the reciprocal axes of the conventional cell, and run from Γ up to the wave that doubles the primitive cell. A point with * is interpolated, which is least sure for the lowest branches, and can make a real mode imaginary.", "Wavevectors q are in the reciprocal axes of the conventional cell. After ≡ comes the shortest equivalent one."], "structure": {"cell": {"a": 3.022, "b": 17.645, "c": 2.921}, "sites": [["Ru", "2a", 0, 0, 0], ["Ru", "4i", 0, 0.1749, 0], ["Al", "4j", 0, 0.4211, 0.5], ["B", "4j", 0, 0.2779, 0.5]], "relaxed_in": "r²SCAN", "starting_structure": "a calculated one from the Materials Project"}, "values": {"has_imaginary_modes": false, "highest_frequency_cm-1": 818, "optical_frequencies_at_gamma_cm-1": [80, 91, 107, 117, 189, 204, 278, 297, 310, 324, 327, 404, 408, 432, 435, 525, 595, 799], "frequencies_at_zone_boundary_cm-1": {"q = (1, 0, 0) ≡ (0, 1, 0)": [53, 63, 69, 70, 101, 109, 112, 120, 225, 278, 297, 310, 324, 339, 398, 405, 432, 435, 524, 593, 800], "q = (1, 0, 1/2) ≡ (0, 1, 1/2)": [90, 126, 137, 153, 186, 188, 218, 236, 248, 285, 299, 313, 360, 375, 377, 403, 416, 470, 538, 544, 761], "q = (0, 0, 1/2)": [93, 123, 130, 163, 189, 192, 216, 234, 252, 286, 298, 309, 352, 384, 391, 395, 417, 464, 537, 540, 760], "q = (1/2, 1/2, 0)": [119, 121, 145, 149, 150, 185, 189, 193, 225, 272, 281, 313, 356, 375, 384, 416, 417, 428, 428, 752, 753], "q = (1/2, 1/2, 1/2)": [130, 136, 180, 192, 201, 203, 211, 218, 221, 300, 329, 343, 359, 366, 368, 432, 433, 445, 447, 698, 698]}, "dispersion_cm-1": {"(ζ, 0, 0)": {"ζ = 0": [0, 0, 0, 80, 91, 107, 117, 189, 204, 278, 297, 310, 324, 327, 404, 408, 432, 435, 525, 595, 799], "ζ = 1/4*": [57, 99, 106, 109, 121, 142, 172, 177, 208, 276, 300, 319, 331, 365, 382, 395, 418, 457, 490, 598, 817], "ζ = 1/2": [119, 121, 147, 148, 150, 186, 188, 193, 225, 272, 281, 313, 356, 375, 384, 416, 416, 427, 428, 752, 753], "ζ = 3/4*": [81, 92, 103, 105, 124, 142, 157, 192, 205, 275, 300, 324, 332, 358, 381, 395, 418, 457, 488, 596, 818], "ζ = 1": [53, 63, 69, 70, 101, 109, 112, 120, 225, 278, 297, 310, 324, 339, 398, 405, 432, 435, 524, 593, 800]}, "(0, ζ, 0)": {"ζ = 0": [0, 0, 0, 80, 91, 107, 117, 189, 204, 278, 297, 310, 324, 327, 404, 408, 432, 435, 525, 595, 799], "ζ = 1/4*": [16, 18, 31, 79, 90, 106, 116, 179, 211, 278, 297, 310, 324, 328, 405, 407, 432, 435, 525, 595, 799], "ζ = 1/2": [32, 35, 61, 77, 86, 103, 113, 161, 219, 278, 297, 310, 324, 332, 404, 405, 432, 435, 524, 594, 799], "ζ = 3/4*": [46, 51, 73, 79, 89, 101, 111, 140, 224, 278, 297, 310, 324, 337, 400, 405, 432, 435, 524, 594, 800], "ζ = 1": [53, 63, 69, 70, 101, 109, 112, 120, 225, 278, 297, 310, 324, 339, 398, 405, 432, 435, 524, 593, 800]}, "(0, 0, ζ)": {"ζ = 0": [0, 0, 0, 80, 91, 107, 117, 189, 204, 278, 297, 310, 324, 327, 404, 408, 432, 435, 525, 595, 799], "ζ = 1/8*": [51, 61, 85, 103, 126, 129, 137, 178, 194, 296, 296, 321, 323, 330, 391, 421, 431, 432, 521, 586, 791], "ζ = 1/4": [92, 93, 106, 147, 154, 157, 187, 193, 212, 291, 312, 313, 328, 363, 379, 401, 424, 471, 504, 569, 775], "ζ = 3/8*": [94, 120, 122, 157, 175, 177, 216, 232, 237, 287, 303, 309, 346, 378, 385, 393, 419, 479, 508, 557, 763], "ζ = 1/2": [93, 123, 130, 163, 189, 192, 216, 234, 252, 286, 298, 309, 352, 384, 391, 395, 417, 464, 537, 540, 760]}}, "density_of_states": {"bin_width_cm-1": 50, "percent_of_modes": [0, 4, 13, 16, 10, 4, 16, 10, 13, 5, 1, 2, 1, 1, 2, 3, 1]}, "mean_frequency_cm-1": 314, "mean_frequency_by_element_cm-1": {"Ru": 178, "Al": 318, "B": 514}, "debye_temperature_of_the_mean_frequency_K": 603, "widest_gap_cm-1": 20, "branch_groups": [{"branches": 9, "range_cm-1": [0, 252], "kinetic_energy_percent": {"Ru": 91}}, {"branches": 12, "range_cm-1": [272, 818], "kinetic_energy_percent": {"B": 49, "Al": 45}}], "zero_point_energy_meV_per_atom": 58.4, "vibrational_free_energy_meV_per_atom": {"50 K": 58, "100 K": 57, "200 K": 47, "298 K": 29, "600 K": -63, "1000 K": -242}, "vibrational_entropy_J_per_K_mol_atoms": {"50 K": 1.1, "100 K": 4.9, "200 K": 13.7, "298 K": 21.1, "600 K": 36.6, "1000 K": 48.8}, "isochoric_heat_capacity_J_per_K_mol_atoms": {"50 K": 2.8, "100 K": 8.7, "200 K": 16.6, "298 K": 20.2, "600 K": 23.5, "1000 K": 24.4}, "isochoric_specific_heat_at_298_K_J_per_g_K": 0.374, "mean_on_site_force_constant_N_per_m": {"Ru": 223, "Al": 167, "B": 182}, "rms_displacement_along_one_axis_at_298_K_Å": {"Ru": 0.062, "Al": 0.065, "B": 0.072}, "rms_displacement_along_one_axis_at_0_K_Å": {"Ru": 0.033, "Al": 0.046, "B": 0.058}, "rms_displacement_by_axis_at_298_K_Å": {"Ru": {"a": 0.072, "b": 0.059, "c": 0.054}, "Al": {"a": 0.066, "b": 0.064, "c": 0.065}, "B": {"a": 0.063, "b": 0.074, "c": 0.077}}}, "ground_state": {"method": "r²SCAN", "program": "dft", "energy_above_hull_meV_per_atom": 81, "magnetic_order": "none"}, "notes_on_the_results": {"notes": ["The zone's boundary is listed only where a wave doubles the cell. The softest mode there has 85% of its kinetic energy on Ru and 15% on Al, and moves the atoms mostly along a."]}, "run_times": {"this_property": ["r²SCAN single point (7 atoms, 1,920 k-points): 35 s on 4 vCPUs (AMD EPYC).", "r²SCAN single point, 124 runs: from 24 s (7 atoms, 1,920 k-points) to 3.2 min (28 atoms, 480 k-points) on 16 vCPUs (AMD EPYC), summing to 3.9 h.", "phonopy, phonon spectrum and thermal properties from given force constants (7 atoms): 2 s on 4 vCPUs (AMD EPYC).", "phonopy, phonon density of states from given force constants (7 atoms): 1 s on 4 vCPUs (AMD EPYC).", "phonopy, phonon dispersion from given force constants (7 atoms): 1 s on 4 vCPUs (AMD EPYC).", "Together these used 63 vCPU-hours."]}}